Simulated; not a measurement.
{"formula": "TaMnGe", "space_group": "P-62m", "property": "a calculation that gave no result", "of": {"calculation": "magnetocrystalline anisotropy", "settings": {"functional": "r2SCAN", "self-consistent": false}}, "method": {"name": "magnetocrystalline anisotropy, for the crystal as relaxed in r²SCAN", "program": "dft"}, "notes": ["The remaining notes are on the crystal's structure and ground state.", "A non-collinear magnetic order, of which none was calculated, may be lower.", "r²SCAN can give a metal moments that are too large, or that the real one lacks, and can choose the wrong order.", "r²SCAN's large moments on Mn made several metals' volumes over 5% too large in our tests."], "caution": "The crystal's structure or ground state is in some doubt; see the notes after the results.", "structure": {"cell": {"a": 6.597, "c": 3.576}, "sites": [["Ta", "3f", 0.4117, 0, 0], ["Mn", "3g", 0.7469, 0, 0.5], ["Ge", "1a", 0, 0, 0], ["Ge", "2d", "1/3", "2/3", 0.5]], "relaxed_in": "r²SCAN", "starting_structure": "a calculated one from the Materials Project"}, "ground_state": {"method": "r²SCAN", "program": "dft", "energy_above_hull_meV_per_atom": 0, "magnetic_order": "ferrimagnetic", "kind_of_order_is_decided_in_this_method": false}, "notes_on_the_results": {"notes": ["The anisotropy is not settled, since the spins' response to spin–orbit coupling comes out unstable. An unstable response may be the method's fault, or the calculated collinear order may be no minimum.", "The remaining notes are on the crystal's structure and ground state.", "The magnetic order is undecided, since most of the net moment is that of Mn spins, alone or in chains or layers, on which the other spins' couplings largely cancel, and no order was obtained that differs only in that these alternate.", "In its magnetic order, a distortion shifts atoms by up to 0.02 Å, which is averaged out in the structure that is given."]}, "run_times": {"this_calculation": ["r²SCAN single point with force-theorem magnetic anisotropy, stopped by an error, 3 runs (9 atoms, 324 k-points, spin-polarised): 41 s to 2.7 min each on 16 vCPUs, summing to 4.3 min."]}}